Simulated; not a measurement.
{"material": "amorphous Zr₀.₇Ti₀.₃O₁.₇₁N₀.₁₉ on 4H-SiC", "family": "amorphous insulators on GaN and silicon carbide", "design": {"channel": "4H-SiC", "host": "Zr", "guest": "Ti", "share": 0.3, "nitrogen": 0.1}, "what": "one periodic stack of amorphous Zr₀.₇Ti₀.₃O₁.₇₁N₀.₁₉ and 4H-SiC(0001), with two interfaces", "formula": "Ti10Zr23C120H24N8O66Si120", "method": "Quenched from the melt with the learned potential PET-MAD, and partly relaxed in r²SCAN with the channel's inner planes held. The barriers use this stack's line-up, HSE06 edges for the channel, and dielectric-dependent PBE0 edges for the vibrating glass. The channel is two mirrored halves, whose backs are capped with hydrogen and face each other across a gap.", "check_against_measurements": {"summary": "Barriers for holes were compared with 18 photoemission values from three groups, mostly of simple oxides on GaN. A change of insulator within one group's values was 0.63 eV off, against 1.03 eV for predicting no change, but among the metal oxides alone it was hardly better than predicting no change. Barriers for electrons failed the same check (1.6 eV off, no better than no change), and oxynitrides, the interface's own dipole and the other properties are unchecked.", "properties": {"barrier for holes": {"bar": "missed, with an error in a change of 0.63 eV, where 0.5 was allowed and predicting no change gives 1.03", "least_change_taken_as_resolved": "0.65 eV"}}, "failed": {"barrier for electrons": "an error in a change of 1.63 eV, against a bar of 0.50 and 1.60 for predicting no change"}}, "known_limit": "Against 12 measured cases on GaN and SiC, ten of this method's conduction edges were within about 0.8 eV, as often high as low. MgO's was about 3 eV too low, and that of an oxide of Al and Ti 1.5 eV too high. So a change in the barrier for electrons between insulators was no better than predicting none.", "caveats": ["By our own rule, a cell is partly crystallised if its cations' strongest Bragg peak is over half a perfect crystal's. Glassy ones have 0.15 to 0.4 of it, and some lie between.", "The hybrid's gaps of these glasses can miss those of real films by about 2 eV either way. Silica's is 9.9 eV against a measured 8.9 (Afanas'ev and Stesmans, 2000), and MgO's barriers on GaN are 2.3 eV for holes and 0.1 for electrons, against a measured 1.2 and 2.8 (Supardan and colleagues, 2019)."], "quench_ps": 13.8, "partly_crystallised": false, "strongest_bragg_peak_of_the_cations": 0.368, "barriers_ev": {"electrons": -0.391, "holes": 1.705}, "r2scan_gap_at_one_k_point_ev": 1.802, "largest_force_left_ev_angstrom": 0.058, "structure_from_learned_potential": {"lattice_angstrom": [[9.228, 5.328, 0.0], [-9.228, 5.328, 0.0], [0.0, 0.0, 43.625]], "sites_fractional": [["Si", 0.9981, 0.502, 0.6288], ["Si", 0.1668, 0.8361, 0.6292], ["Si", 0.0029, 0.0033, 0.6265], ["Si", 0.1632, 0.3357, 0.6296], ["Si", 0.334, 0.6712, 0.6288], ["Si", 0.3358, 0.175, 0.6294], ["Si", 0.4998, 0.5031, 0.6282], ["Si", 0.6661, 0.8354, 0.6265], ["Si", 0.4989, 0.0019, 0.6286], ["Si", 0.6684, 0.3366, 0.6269], ["Si", 0.8316, 0.6722, 0.6297], ["Si", 0.8289, 0.1655, 0.6306], ["C", 0.1667, 0.6692, 0.6147], ["C", 0.333, 0.0044, 0.6152], ["C", 0.1694, 0.1726, 0.6141], ["C", 0.3317, 0.5022, 0.6148], ["C", 0.4991, 0.8365, 0.6136], ["C", 0.501, 0.3377, 0.6137], ["C", 0.6643, 0.6681, 0.6135], ["C", 0.8333, 0.0024, 0.6137], ["C", 0.6652, 0.1665, 0.6139], ["C", 0.8339, 0.505, 0.6141], ["C", 0.0016, 0.8354, 0.6136], ["C", 0.9962, 0.3332, 0.6147], ["Si", 0.1664, 0.6669, 0.571], ["Si", 0.333, 0.0009, 0.5711], ["Si", 0.1675, 0.1681, 0.5707], ["Si", 0.3327, 0.5003, 0.571], ["Si", 0.4997, 0.8339, 0.5704], ["Si", 0.5, 0.3341, 0.5705], ["Si", 0.6663, 0.6666, 0.5704], ["Si", 0.8333, 0.0008, 0.5705], ["Si", 0.6667, 0.1663, 0.5707], ["Si", 0.8337, 0.5011, 0.5708], ["Si", 0.0004, 0.8332, 0.5706], ["Si", 0.9989, 0.3328, 0.5711], ["C", 0.1667, 0.5, 0.5562], ["C", 0.3333, 0.8333, 0.5562], ["C", 0.1667, 1.0, 0.5562], ["C", 0.3333, 0.3333, 0.5562], ["C", 0.5, 0.6667, 0.5562], ["C", 0.5, 0.1667, 0.5562], ["C", 0.6667, 0.5, 0.5562], ["C", 0.8333, 0.8333, 0.5562], ["C", 0.6667, 1.0, 0.5562], ["C", 0.8333, 0.3333, 0.5562], ["C", 0.0, 0.6667, 0.5562], ["C", 0.0, 0.1667, 0.5562], ["Si", 0.1667, 0.5, 0.5127], ["Si", 0.3333, 0.8333, 0.5127], ["Si", 0.1667, 1.0, 0.5127], ["Si", 0.3333, 0.3333, 0.5127], ["Si", 0.5, 0.6667, 0.5127], ["Si", 0.5, 0.1667, 0.5127], ["Si", 0.6667, 0.5, 0.5127], ["Si", 0.8333, 0.8333, 0.5127], ["Si", 0.6667, 1.0, 0.5127], ["Si", 0.8333, 0.3333, 0.5127], ["Si", 0.0, 0.6667, 0.5127], ["Si", 0.0, 0.1667, 0.5127], ["C", 0.1667, 0.6667, 0.4983], ["C", 0.3333, 0.0, 0.4983], ["C", 0.1667, 0.1667, 0.4983], ["C", 0.3333, 0.5, 0.4983], ["C", 0.5, 0.8333, 0.4983], ["C", 0.5, 0.3333, 0.4983], ["C", 0.6667, 0.6667, 0.4983], ["C", 0.8333, 0.0, 0.4983], ["C", 0.6667, 0.1667, 0.4983], ["C", 0.8333, 0.5, 0.4983], ["C", 0.0, 0.8333, 0.4983], ["C", 0.0, 0.3333, 0.4983], ["Si", 0.1667, 0.6667, 0.455], ["Si", 0.3333, 0.0, 0.455], ["Si", 0.1667, 0.1667, 0.455], ["Si", 0.3333, 0.5, 0.455], ["Si", 0.5, 0.8333, 0.455], ["Si", 0.5, 0.3333, 0.455], ["Si", 0.6667, 0.6667, 0.455], ["Si", 0.8333, 0.0, 0.455], ["Si", 0.6667, 0.1667, 0.455], ["Si", 0.8333, 0.5, 0.455], ["Si", 0.0, 0.8333, 0.455], ["Si", 0.0, 0.3333, 0.455], ["C", 1.0, 0.5, 0.4407], ["C", 0.1667, 0.8333, 0.4407], ["C", 0.0, 0.0, 0.4407], ["C", 0.1667, 0.3333, 0.4407], ["C", 0.3333, 0.6667, 0.4407], ["C", 0.3333, 0.1667, 0.4407], ["C", 0.5, 0.5, 0.4407], ["C", 0.6667, 0.8333, 0.4407], ["C", 0.5, 1.0, 0.4407], ["C", 0.6667, 0.3333, 0.4407], ["C", 0.8333, 0.6667, 0.4407], ["C", 0.8333, 0.1667, 0.4407], ["Si", 1.0, 0.5, 0.3973], ["Si", 0.1667, 0.8333, 0.3973], ["Si", 0.0, 0.0, 0.3973], ["Si", 0.1667, 0.3333, 0.3973], ["Si", 0.3333, 0.6667, 0.3973], ["Si", 0.3333, 0.1667, 0.3973], ["Si", 0.5, 0.5, 0.3973], ["Si", 0.6667, 0.8333, 0.3973], ["Si", 0.5, 1.0, 0.3973], ["Si", 0.6667, 0.3333, 0.3973], ["Si", 0.8333, 0.6667, 0.3973], ["Si", 0.8333, 0.1667, 0.3973], ["C", 0.1667, 0.6667, 0.3829], ["C", 0.3333, 0.0, 0.3829], ["C", 0.1667, 0.1667, 0.3829], ["C", 0.3333, 0.5, 0.3829], ["C", 0.5, 0.8333, 0.3829], ["C", 0.5, 0.3333, 0.3829], ["C", 0.6667, 0.6667, 0.3829], ["C", 0.8333, 0.0, 0.3829], ["C", 0.6667, 0.1667, 0.3829], ["C", 0.8333, 0.5, 0.3829], ["C", 0.0, 0.8333, 0.3829], ["C", 0.0, 0.3333, 0.3829], ["H", 0.1667, 0.6667, 0.3583], ["H", 0.3333, 0.0, 0.3583], ["H", 0.1667, 0.1667, 0.3583], ["H", 0.3333, 0.5, 0.3583], ["H", 0.5, 0.8333, 0.3583], ["H", 0.5, 0.3333, 0.3583], ["H", 0.6667, 0.6667, 0.3583], ["H", 0.8333, 0.0, 0.3583], ["H", 0.6667, 0.1667, 0.3583], ["H", 0.8333, 0.5, 0.3583], ["H", 0.0, 0.8333, 0.3583], ["H", 0.0, 0.3333, 0.3583], ["Si", 0.0013, 0.5003, 0.0022], ["Si", 0.1647, 0.8325, 0.0004], ["Si", 0.9976, 0.9985, 0.9999], ["Si", 0.1656, 0.3331, 0.0001], ["Si", 0.3305, 0.6654, 0.9995], ["Si", 0.3329, 0.1649, 0.9997], ["Si", 0.4978, 0.4985, 0.0], ["Si", 0.6665, 0.8315, 0.9977], ["Si", 0.4988, 0.0012, 0.9999], ["Si", 0.6664, 0.332, 0.9993], ["Si", 0.8315, 0.6672, 0.9983], ["Si", 0.8295, 0.1703, 0.9991], ["C", 0.1667, 0.6678, 0.0151], ["C", 0.3316, 0.9995, 0.0145], ["C", 0.1659, 0.1657, 0.0137], ["C", 0.3315, 0.4993, 0.0144], ["C", 0.4998, 0.8327, 0.0127], ["C", 0.4993, 0.3317, 0.0138], ["C", 0.6652, 0.6657, 0.0137], ["C", 0.8314, 0.0012, 0.0129], ["C", 0.6648, 0.1668, 0.0148], ["C", 0.832, 0.5004, 0.0136], ["C", 0.9973, 0.8326, 0.0142], ["C", 0.9994, 0.3318, 0.0149], ["Si", 0.167, 0.6671, 0.058], ["Si", 0.3331, 0.0002, 0.0577], ["Si", 0.1666, 0.1664, 0.0575], ["Si", 0.333, 0.5, 0.0576], ["Si", 0.5003, 0.8331, 0.0569], ["Si", 0.5, 0.3328, 0.0574], ["Si", 0.6665, 0.6667, 0.0571], ["Si", 0.8327, 0.0001, 0.057], ["Si", 0.6665, 0.1668, 0.0577], ["Si", 0.8326, 0.5002, 0.0574], ["Si", 0.9992, 0.8331, 0.0575], ["Si", 0.9999, 0.3326, 0.0579], ["C", 0.1667, 0.5, 0.072], ["C", 0.3333, 0.8333, 0.072], ["C", 0.1667, 1.0, 0.072], ["C", 0.3333, 0.3333, 0.072], ["C", 0.5, 0.6667, 0.072], ["C", 0.5, 0.1667, 0.072], ["C", 0.6667, 0.5, 0.072], ["C", 0.8333, 0.8333, 0.072], ["C", 0.6667, 1.0, 0.072], ["C", 0.8333, 0.3333, 0.072], ["C", 0.0, 0.6667, 0.072], ["C", 0.0, 0.1667, 0.072], ["Si", 0.1667, 0.5, 0.1154], ["Si", 0.3333, 0.8333, 0.1154], ["Si", 0.1667, 1.0, 0.1154], ["Si", 0.3333, 0.3333, 0.1154], ["Si", 0.5, 0.6667, 0.1154], ["Si", 0.5, 0.1667, 0.1154], ["Si", 0.6667, 0.5, 0.1154], ["Si", 0.8333, 0.8333, 0.1154], ["Si", 0.6667, 1.0, 0.1154], ["Si", 0.8333, 0.3333, 0.1154], ["Si", 0.0, 0.6667, 0.1154], ["Si", 0.0, 0.1667, 0.1154], ["C", 0.1667, 0.6667, 0.1299], ["C", 0.3333, 0.0, 0.1299], ["C", 0.1667, 0.1667, 0.1299], ["C", 0.3333, 0.5, 0.1299], ["C", 0.5, 0.8333, 0.1299], ["C", 0.5, 0.3333, 0.1299], ["C", 0.6667, 0.6667, 0.1299], ["C", 0.8333, 0.0, 0.1299], ["C", 0.6667, 0.1667, 0.1299], ["C", 0.8333, 0.5, 0.1299], ["C", 0.0, 0.8333, 0.1299], ["C", 0.0, 0.3333, 0.1299], ["Si", 0.1667, 0.6667, 0.1732], ["Si", 0.3333, 0.0, 0.1732], ["Si", 0.1667, 0.1667, 0.1732], ["Si", 0.3333, 0.5, 0.1732], ["Si", 0.5, 0.8333, 0.1732], ["Si", 0.5, 0.3333, 0.1732], ["Si", 0.6667, 0.6667, 0.1732], ["Si", 0.8333, 0.0, 0.1732], ["Si", 0.6667, 0.1667, 0.1732], ["Si", 0.8333, 0.5, 0.1732], ["Si", 0.0, 0.8333, 0.1732], ["Si", 0.0, 0.3333, 0.1732], ["C", 1.0, 0.5, 0.1875], ["C", 0.1667, 0.8333, 0.1875], ["C", 0.0, 0.0, 0.1875], ["C", 0.1667, 0.3333, 0.1875], ["C", 0.3333, 0.6667, 0.1875], ["C", 0.3333, 0.1667, 0.1875], ["C", 0.5, 0.5, 0.1875], ["C", 0.6667, 0.8333, 0.1875], ["C", 0.5, 1.0, 0.1875], ["C", 0.6667, 0.3333, 0.1875], ["C", 0.8333, 0.6667, 0.1875], ["C", 0.8333, 0.1667, 0.1875], ["Si", 1.0, 0.5, 0.2309], ["Si", 0.1667, 0.8333, 0.2309], ["Si", 0.0, 0.0, 0.2309], ["Si", 0.1667, 0.3333, 0.2309], ["Si", 0.3333, 0.6667, 0.2309], ["Si", 0.3333, 0.1667, 0.2309], ["Si", 0.5, 0.5, 0.2309], ["Si", 0.6667, 0.8333, 0.2309], ["Si", 0.5, 1.0, 0.2309], ["Si", 0.6667, 0.3333, 0.2309], ["Si", 0.8333, 0.6667, 0.2309], ["Si", 0.8333, 0.1667, 0.2309], ["C", 0.1667, 0.6667, 0.2453], ["C", 0.3333, 0.0, 0.2453], ["C", 0.1667, 0.1667, 0.2453], ["C", 0.3333, 0.5, 0.2453], ["C", 0.5, 0.8333, 0.2453], ["C", 0.5, 0.3333, 0.2453], ["C", 0.6667, 0.6667, 0.2453], ["C", 0.8333, 0.0, 0.2453], ["C", 0.6667, 0.1667, 0.2453], ["C", 0.8333, 0.5, 0.2453], ["C", 0.0, 0.8333, 0.2453], ["C", 0.0, 0.3333, 0.2453], ["H", 0.1667, 0.6667, 0.2698], ["H", 0.3333, 0.0, 0.2698], ["H", 0.1667, 0.1667, 0.2698], ["H", 0.3333, 0.5, 0.2698], ["H", 0.5, 0.8333, 0.2698], ["H", 0.5, 0.3333, 0.2698], ["H", 0.6667, 0.6667, 0.2698], ["H", 0.8333, 0.0, 0.2698], ["H", 0.6667, 0.1667, 0.2698], ["H", 0.8333, 0.5, 0.2698], ["H", 0.0, 0.8333, 0.2698], ["H", 0.0, 0.3333, 0.2698], ["N", 0.5112, 0.7778, 0.8642], ["Zr", 0.8519, 0.9697, 0.6923], ["N", 0.0035, 0.851, 0.9011], ["Zr", 0.5305, 0.1446, 0.9275], ["O", 0.1532, 0.339, 0.6675], ["O", 0.4975, 0.0167, 0.9631], ["O", 0.4454, 0.1089, 0.8004], ["Zr", 0.1146, 0.6237, 0.7565], ["N", 0.5644, 0.3343, 0.719], ["O", 0.2896, 0.5378, 0.8441], ["N", 0.8368, 0.6894, 0.6679], ["O", 0.9617, 0.1466, 0.721], ["O", 0.5261, 0.7253, 0.7898], ["O", 0.0927, 0.2329, 0.7746], ["Zr", 0.9891, 0.7416, 0.6973], ["N", 0.8328, 0.9847, 0.9036], ["O", 0.4417, 0.0484, 0.7229], ["O", 0.9736, 0.5573, 0.914], ["Zr", 0.3419, 0.346, 0.9328], ["O", 0.8834, 0.9722, 0.7714], ["O", 0.1668, 0.3291, 0.9617], ["O", 0.1529, 0.1575, 0.9115], ["O", 0.6683, 0.0567, 0.7772], ["Ti", 0.4459, 0.5846, 0.8733], ["O", 0.6237, 0.6119, 0.9], ["O", 0.6833, 0.8271, 0.724], ["Ti", 0.8533, 0.3613, 0.9367], ["O", 0.83, 0.6777, 0.9608], ["O", 0.8901, 0.2948, 0.7993], ["Zr", 0.0357, 0.6943, 0.8808], ["O", 0.9998, 0.4979, 0.6665], ["O", 0.1897, 0.0578, 0.8437], ["O", 0.2694, 0.2291, 0.7302], ["O", 0.6843, 0.0903, 0.8463], ["O", 0.3192, 0.4975, 0.9068], ["O", 0.0099, 0.5263, 0.8427], ["O", 0.4828, 0.4827, 0.9628], ["Zr", 0.268, 0.4084, 0.7579], ["Ti", 0.7454, 0.4609, 0.7428], ["O", 0.9305, 0.5583, 0.7239], ["O", 0.6725, 0.3279, 0.9612], ["Zr", 0.0736, 0.3883, 0.8277], ["O", 0.0074, 0.4969, 0.9647], ["Ti", 0.705, 0.9556, 0.8688], ["O", 0.239, 0.7116, 0.8971], ["O", 0.213, 0.5244, 0.7888], ["O", 0.7254, 0.6154, 0.7455], ["Zr", 0.6438, 0.436, 0.88], ["Zr", 0.8671, 0.1665, 0.7622], ["O", 0.7236, 0.6196, 0.8051], ["Zr", 0.2339, 0.9534, 0.8123], ["Zr", 0.6324, 0.1843, 0.6956], ["O", 0.1756, 0.8351, 0.6676], ["Zr", 0.9634, 0.1486, 0.9328], ["O", 0.8308, 0.9317, 0.8448], ["O", 0.0317, 0.7768, 0.8292], ["O", 0.0048, 0.3421, 0.9149], ["O", 0.1817, 0.7881, 0.7255], ["Zr", 0.505, 0.6864, 0.6958], ["O", 0.0, 1.0, 0.9613], ["N", 0.8177, 0.1568, 0.6709], ["Ti", 0.5704, 0.4409, 0.8102], ["O", 0.985, 0.9097, 0.7203], ["O", 0.8296, 0.5993, 0.8647], ["O", 0.6419, 0.343, 0.7773], ["O", 0.5732, 0.0073, 0.9007], ["O", 0.6665, 0.3269, 0.6639], ["N", 0.2, 0.0191, 0.7699], ["O", 0.4146, 0.5036, 0.7219], ["O", 0.493, 0.5056, 0.6667], ["O", 0.0453, 0.232, 0.8539], ["Ti", 0.8948, 0.5987, 0.8211], ["O", 0.162, 0.8384, 0.9632], ["O", 0.0077, 0.0093, 0.6635], ["O", 0.1236, 0.4564, 0.7327], ["O", 0.4128, 0.3711, 0.7834], ["O", 0.6635, 0.8357, 0.6646], ["Zr", 0.7105, 0.7739, 0.768], ["O", 0.9345, 0.5647, 0.7817], ["Zr", 0.7805, 0.7773, 0.9273], ["Zr", 0.6623, 0.1838, 0.8106], ["O", 0.351, 0.6899, 0.6664], ["O", 0.4702, 0.2971, 0.9077], ["O", 0.665, 0.3646, 0.8352], ["O", 0.7971, 0.2695, 0.7282], ["O", 0.3113, 0.6528, 0.9624], ["Zr", 0.4174, 0.1809, 0.757], ["O", 0.7162, 0.3106, 0.9039], ["O", 0.4935, 0.0003, 0.6672], ["O", 0.3514, 0.2022, 0.667], ["O", 0.3308, 0.1646, 0.9609], ["N", 0.8314, 0.1958, 0.9599], ["Zr", 0.0219, 0.0371, 0.8673], ["O", 0.501, 0.4662, 0.8493], ["O", 0.4134, 0.7763, 0.7211], ["O", 0.2501, 0.7778, 0.7888], ["Ti", 0.4004, 0.8799, 0.8832], ["Zr", 0.1608, 0.9742, 0.9319], ["Zr", 0.3699, 0.717, 0.816], ["O", 0.3335, 0.9968, 0.9061], ["Ti", 0.4172, 0.344, 0.6973], ["O", 0.6794, 0.8263, 0.9603], ["Zr", 0.1678, 0.5503, 0.9294], ["Ti", 0.0787, 0.0603, 0.7499], ["O", 0.3397, 0.8751, 0.8434], ["Zr", 0.9976, 0.3428, 0.6937], ["Ti", 0.3419, 0.8687, 0.7005]]}, "structure_after_r2scan": {"lattice_angstrom": [[9.228, 5.328, 0.0], [-9.228, 5.328, 0.0], [0.0, 0.0, 43.625]], "sites_fractional": [["Si", 0.9993, 0.5008, 0.6288], ["Si", 0.1676, 0.834, 0.6289], ["Si", 0.0048, 0.003, 0.6261], ["Si", 0.1639, 0.3342, 0.6293], ["Si", 0.3352, 0.6698, 0.6287], ["Si", 0.336, 0.1723, 0.6289], ["Si", 0.5001, 0.5001, 0.628], ["Si", 0.6662, 0.8337, 0.6265], ["Si", 0.4988, 0.9996, 0.628], ["Si", 0.6685, 0.3345, 0.6272], ["Si", 0.8328, 0.672, 0.6298], ["Si", 0.8293, 0.1639, 0.6302], ["C", 0.1675, 0.6675, 0.6146], ["C", 0.333, 0.0024, 0.615], ["C", 0.1703, 0.1719, 0.6138], ["C", 0.3325, 0.5009, 0.6149], ["C", 0.4999, 0.835, 0.6134], ["C", 0.5018, 0.3357, 0.6137], ["C", 0.6649, 0.6666, 0.6136], ["C", 0.834, 0.0007, 0.6138], ["C", 0.6654, 0.1653, 0.6138], ["C", 0.8343, 0.5036, 0.6145], ["C", 0.0026, 0.8346, 0.6136], ["C", 0.9971, 0.3324, 0.6146], ["Si", 0.1666, 0.6665, 0.5709], ["Si", 0.333, 0.0005, 0.5709], ["Si", 0.1678, 0.1681, 0.5706], ["Si", 0.3328, 0.5001, 0.571], ["Si", 0.4999, 0.8336, 0.5703], ["Si", 0.5002, 0.3338, 0.5704], ["Si", 0.6664, 0.6662, 0.5705], ["Si", 0.8332, 0.0005, 0.5705], ["Si", 0.6667, 0.1661, 0.5706], ["Si", 0.8337, 0.501, 0.571], ["Si", 0.0005, 0.8329, 0.5706], ["Si", 0.999, 0.3327, 0.571], ["C", 0.1667, 0.5, 0.5562], ["C", 0.3333, 0.8333, 0.5562], ["C", 0.1667, 1.0, 0.5562], ["C", 0.3333, 0.3333, 0.5562], ["C", 0.5, 0.6667, 0.5562], ["C", 0.5, 0.1667, 0.5562], ["C", 0.6667, 0.5, 0.5562], ["C", 0.8333, 0.8333, 0.5562], ["C", 0.6667, 1.0, 0.5562], ["C", 0.8333, 0.3333, 0.5562], ["C", 0.0, 0.6667, 0.5562], ["C", 0.0, 0.1667, 0.5562], ["Si", 0.1667, 0.5, 0.5127], ["Si", 0.3333, 0.8333, 0.5127], ["Si", 0.1667, 1.0, 0.5127], ["Si", 0.3333, 0.3333, 0.5127], ["Si", 0.5, 0.6667, 0.5127], ["Si", 0.5, 0.1667, 0.5127], ["Si", 0.6667, 0.5, 0.5127], ["Si", 0.8333, 0.8333, 0.5127], ["Si", 0.6667, 1.0, 0.5127], ["Si", 0.8333, 0.3333, 0.5127], ["Si", 0.0, 0.6667, 0.5127], ["Si", 0.0, 0.1667, 0.5127], ["C", 0.1667, 0.6667, 0.4983], ["C", 0.3333, 0.0, 0.4983], ["C", 0.1667, 0.1667, 0.4983], ["C", 0.3333, 0.5, 0.4983], ["C", 0.5, 0.8333, 0.4983], ["C", 0.5, 0.3333, 0.4983], ["C", 0.6667, 0.6667, 0.4983], ["C", 0.8333, 0.0, 0.4983], ["C", 0.6667, 0.1667, 0.4983], ["C", 0.8333, 0.5, 0.4983], ["C", 0.0, 0.8333, 0.4983], ["C", 0.0, 0.3333, 0.4983], ["Si", 0.1667, 0.6667, 0.455], ["Si", 0.3333, 0.0, 0.455], ["Si", 0.1667, 0.1667, 0.455], ["Si", 0.3333, 0.5, 0.455], ["Si", 0.5, 0.8333, 0.455], ["Si", 0.5, 0.3333, 0.455], ["Si", 0.6667, 0.6667, 0.455], ["Si", 0.8333, 0.0, 0.455], ["Si", 0.6667, 0.1667, 0.455], ["Si", 0.8333, 0.5, 0.455], ["Si", 0.0, 0.8333, 0.455], ["Si", 0.0, 0.3333, 0.455], ["C", 1.0, 0.5, 0.4407], ["C", 0.1667, 0.8333, 0.4407], ["C", 0.0, 0.0, 0.4407], ["C", 0.1667, 0.3333, 0.4407], ["C", 0.3333, 0.6667, 0.4407], ["C", 0.3333, 0.1667, 0.4407], ["C", 0.5, 0.5, 0.4407], ["C", 0.6667, 0.8333, 0.4407], ["C", 0.5, 1.0, 0.4407], ["C", 0.6667, 0.3333, 0.4407], ["C", 0.8333, 0.6667, 0.4407], ["C", 0.8333, 0.1667, 0.4407], ["Si", 1.0, 0.5, 0.3973], ["Si", 0.1667, 0.8333, 0.3973], ["Si", 0.0, 0.0, 0.3973], ["Si", 0.1667, 0.3333, 0.3973], ["Si", 0.3333, 0.6667, 0.3973], ["Si", 0.3333, 0.1667, 0.3973], ["Si", 0.5, 0.5, 0.3973], ["Si", 0.6667, 0.8333, 0.3973], ["Si", 0.5, 1.0, 0.3973], ["Si", 0.6667, 0.3333, 0.3973], ["Si", 0.8333, 0.6667, 0.3973], ["Si", 0.8333, 0.1667, 0.3973], ["C", 0.1667, 0.6667, 0.3829], ["C", 0.3333, 0.0, 0.3829], ["C", 0.1667, 0.1667, 0.3829], ["C", 0.3333, 0.5, 0.3829], ["C", 0.5, 0.8333, 0.3829], ["C", 0.5, 0.3333, 0.3829], ["C", 0.6667, 0.6667, 0.3829], ["C", 0.8333, 0.0, 0.3829], ["C", 0.6667, 0.1667, 0.3829], ["C", 0.8333, 0.5, 0.3829], ["C", 0.0, 0.8333, 0.3829], ["C", 0.0, 0.3333, 0.3829], ["H", 0.1667, 0.6667, 0.3583], ["H", 0.3333, 0.0, 0.3583], ["H", 0.1667, 0.1667, 0.3583], ["H", 0.3333, 0.5, 0.3583], ["H", 0.5, 0.8333, 0.3583], ["H", 0.5, 0.3333, 0.3583], ["H", 0.6667, 0.6667, 0.3583], ["H", 0.8333, 0.0, 0.3583], ["H", 0.6667, 0.1667, 0.3583], ["H", 0.8333, 0.5, 0.3583], ["H", 0.0, 0.8333, 0.3583], ["H", 0.0, 0.3333, 0.3583], ["Si", 0.002, 0.4988, 0.0022], ["Si", 0.1652, 0.8309, 0.0008], ["Si", 0.9985, 0.997, 0.0001], ["Si", 0.1669, 0.3322, 0.0001], ["Si", 0.3309, 0.6641, 0.9995], ["Si", 0.3333, 0.1633, 0.0], ["Si", 0.4985, 0.497, 0.0002], ["Si", 0.6667, 0.8298, 0.9979], ["Si", 0.499, 0.9994, 0.0002], ["Si", 0.6672, 0.3303, 0.9994], ["Si", 0.8322, 0.6656, 0.9987], ["Si", 0.8301, 0.1682, 0.9992], ["C", 0.167, 0.6663, 0.015], ["C", 0.332, 0.998, 0.0147], ["C", 0.1665, 0.1647, 0.0138], ["C", 0.3326, 0.4987, 0.0143], ["C", 0.5001, 0.8314, 0.0127], ["C", 0.5002, 0.3306, 0.0137], ["C", 0.6655, 0.6642, 0.0137], ["C", 0.832, 0.9994, 0.0129], ["C", 0.6651, 0.1652, 0.0149], ["C", 0.8329, 0.499, 0.0136], ["C", 0.9979, 0.8312, 0.0143], ["C", 0.0003, 0.3309, 0.0148], ["Si", 0.167, 0.6668, 0.058], ["Si", 0.3331, 0.9999, 0.0578], ["Si", 0.1666, 0.1662, 0.0575], ["Si", 0.3331, 0.4999, 0.0576], ["Si", 0.5002, 0.8327, 0.0569], ["Si", 0.5002, 0.3325, 0.0574], ["Si", 0.6664, 0.6664, 0.0572], ["Si", 0.8327, 0.9999, 0.057], ["Si", 0.6665, 0.1665, 0.0577], ["Si", 0.8327, 0.4999, 0.0574], ["Si", 0.9992, 0.8328, 0.0576], ["Si", 0.0, 0.3324, 0.0578], ["C", 0.1667, 0.5, 0.072], ["C", 0.3333, 0.8333, 0.072], ["C", 0.1667, 1.0, 0.072], ["C", 0.3333, 0.3333, 0.072], ["C", 0.5, 0.6667, 0.072], ["C", 0.5, 0.1667, 0.072], ["C", 0.6667, 0.5, 0.072], ["C", 0.8333, 0.8333, 0.072], ["C", 0.6667, 1.0, 0.072], ["C", 0.8333, 0.3333, 0.072], ["C", 0.0, 0.6667, 0.072], ["C", 0.0, 0.1667, 0.072], ["Si", 0.1667, 0.5, 0.1154], ["Si", 0.3333, 0.8333, 0.1154], ["Si", 0.1667, 1.0, 0.1154], ["Si", 0.3333, 0.3333, 0.1154], ["Si", 0.5, 0.6667, 0.1154], ["Si", 0.5, 0.1667, 0.1154], ["Si", 0.6667, 0.5, 0.1154], ["Si", 0.8333, 0.8333, 0.1154], ["Si", 0.6667, 1.0, 0.1154], ["Si", 0.8333, 0.3333, 0.1154], ["Si", 0.0, 0.6667, 0.1154], ["Si", 0.0, 0.1667, 0.1154], ["C", 0.1667, 0.6667, 0.1299], ["C", 0.3333, 0.0, 0.1299], ["C", 0.1667, 0.1667, 0.1299], ["C", 0.3333, 0.5, 0.1299], ["C", 0.5, 0.8333, 0.1299], ["C", 0.5, 0.3333, 0.1299], ["C", 0.6667, 0.6667, 0.1299], ["C", 0.8333, 0.0, 0.1299], ["C", 0.6667, 0.1667, 0.1299], ["C", 0.8333, 0.5, 0.1299], ["C", 0.0, 0.8333, 0.1299], ["C", 0.0, 0.3333, 0.1299], ["Si", 0.1667, 0.6667, 0.1732], ["Si", 0.3333, 0.0, 0.1732], ["Si", 0.1667, 0.1667, 0.1732], ["Si", 0.3333, 0.5, 0.1732], ["Si", 0.5, 0.8333, 0.1732], ["Si", 0.5, 0.3333, 0.1732], ["Si", 0.6667, 0.6667, 0.1732], ["Si", 0.8333, 0.0, 0.1732], ["Si", 0.6667, 0.1667, 0.1732], ["Si", 0.8333, 0.5, 0.1732], ["Si", 0.0, 0.8333, 0.1732], ["Si", 0.0, 0.3333, 0.1732], ["C", 1.0, 0.5, 0.1875], ["C", 0.1667, 0.8333, 0.1875], ["C", 0.0, 0.0, 0.1875], ["C", 0.1667, 0.3333, 0.1875], ["C", 0.3333, 0.6667, 0.1875], ["C", 0.3333, 0.1667, 0.1875], ["C", 0.5, 0.5, 0.1875], ["C", 0.6667, 0.8333, 0.1875], ["C", 0.5, 1.0, 0.1875], ["C", 0.6667, 0.3333, 0.1875], ["C", 0.8333, 0.6667, 0.1875], ["C", 0.8333, 0.1667, 0.1875], ["Si", 1.0, 0.5, 0.2309], ["Si", 0.1667, 0.8333, 0.2309], ["Si", 0.0, 0.0, 0.2309], ["Si", 0.1667, 0.3333, 0.2309], ["Si", 0.3333, 0.6667, 0.2309], ["Si", 0.3333, 0.1667, 0.2309], ["Si", 0.5, 0.5, 0.2309], ["Si", 0.6667, 0.8333, 0.2309], ["Si", 0.5, 1.0, 0.2309], ["Si", 0.6667, 0.3333, 0.2309], ["Si", 0.8333, 0.6667, 0.2309], ["Si", 0.8333, 0.1667, 0.2309], ["C", 0.1667, 0.6667, 0.2453], ["C", 0.3333, 0.0, 0.2453], ["C", 0.1667, 0.1667, 0.2453], ["C", 0.3333, 0.5, 0.2453], ["C", 0.5, 0.8333, 0.2453], ["C", 0.5, 0.3333, 0.2453], ["C", 0.6667, 0.6667, 0.2453], ["C", 0.8333, 0.0, 0.2453], ["C", 0.6667, 0.1667, 0.2453], ["C", 0.8333, 0.5, 0.2453], ["C", 0.0, 0.8333, 0.2453], ["C", 0.0, 0.3333, 0.2453], ["H", 0.1667, 0.6667, 0.2698], ["H", 0.3333, 0.0, 0.2698], ["H", 0.1667, 0.1667, 0.2698], ["H", 0.3333, 0.5, 0.2698], ["H", 0.5, 0.8333, 0.2698], ["H", 0.5, 0.3333, 0.2698], ["H", 0.6667, 0.6667, 0.2698], ["H", 0.8333, 0.0, 0.2698], ["H", 0.6667, 0.1667, 0.2698], ["H", 0.8333, 0.5, 0.2698], ["H", 0.0, 0.8333, 0.2698], ["H", 0.0, 0.3333, 0.2698], ["N", 0.5178, 0.7703, 0.8646], ["Zr", 0.8565, 0.9489, 0.6919], ["N", 0.0037, 0.8438, 0.9017], ["Zr", 0.5341, 0.1367, 0.9276], ["O", 0.1526, 0.3361, 0.6671], ["O", 0.4972, 0.0117, 0.9633], ["O", 0.4505, 0.0909, 0.7995], ["Zr", 0.1203, 0.6077, 0.7564], ["N", 0.5674, 0.322, 0.7192], ["O", 0.2951, 0.5301, 0.844], ["N", 0.8393, 0.6936, 0.6683], ["O", 0.9619, 0.129, 0.7198], ["O", 0.5316, 0.7067, 0.7897], ["O", 0.0972, 0.215, 0.7733], ["Zr", 0.9903, 0.7186, 0.6964], ["N", 0.8358, 0.9798, 0.9037], ["O", 0.4453, 0.0352, 0.7223], ["O", 0.9756, 0.5507, 0.9139], ["Zr", 0.3461, 0.3415, 0.9332], ["O", 0.8888, 0.9552, 0.77], ["O", 0.1703, 0.3283, 0.9616], ["O", 0.1556, 0.1515, 0.9117], ["O", 0.6752, 0.0397, 0.7777], ["Ti", 0.4515, 0.578, 0.8737], ["O", 0.6265, 0.6034, 0.9004], ["O", 0.6855, 0.805, 0.7234], ["Ti", 0.855, 0.358, 0.9369], ["O", 0.8302, 0.6732, 0.9611], ["O", 0.8967, 0.2797, 0.7986], ["Zr", 0.0371, 0.6905, 0.8809], ["O", 0.0011, 0.4981, 0.6667], ["O", 0.1909, 0.0391, 0.8438], ["O", 0.2751, 0.2152, 0.7294], ["O", 0.6946, 0.0852, 0.8467], ["O", 0.3227, 0.4922, 0.907], ["O", 0.0059, 0.5056, 0.8431], ["O", 0.4846, 0.48, 0.9629], ["Zr", 0.2724, 0.3926, 0.7577], ["Ti", 0.748, 0.4416, 0.7426], ["O", 0.9337, 0.5363, 0.7236], ["O", 0.6757, 0.3247, 0.9612], ["Zr", 0.0788, 0.3781, 0.8278], ["O", 0.008, 0.494, 0.9646], ["Ti", 0.7113, 0.948, 0.8688], ["O", 0.2399, 0.7046, 0.8964], ["O", 0.2201, 0.5102, 0.7885], ["O", 0.7366, 0.6012, 0.7456], ["Zr", 0.6458, 0.4263, 0.8799], ["Zr", 0.8727, 0.1501, 0.7615], ["O", 0.7297, 0.6038, 0.805], ["Zr", 0.2406, 0.9398, 0.812], ["Zr", 0.6355, 0.1729, 0.6943], ["O", 0.175, 0.8276, 0.6673], ["Zr", 0.9663, 0.1453, 0.9329], ["O", 0.838, 0.9232, 0.8451], ["O", 0.0423, 0.7599, 0.83], ["O", 0.0072, 0.3368, 0.9151], ["O", 0.1837, 0.7694, 0.7247], ["Zr", 0.5075, 0.6748, 0.6951], ["O", 0.0015, 0.9967, 0.9615], ["N", 0.818, 0.1554, 0.6704], ["Ti", 0.5731, 0.4276, 0.8106], ["O", 0.9914, 0.892, 0.7191], ["O", 0.832, 0.5882, 0.8643], ["O", 0.6463, 0.3265, 0.7772], ["O", 0.5755, 0.9995, 0.9009], ["O", 0.6664, 0.3231, 0.6644], ["N", 0.2052, 0.0073, 0.7698], ["O", 0.418, 0.4914, 0.7218], ["O", 0.4947, 0.4986, 0.6665], ["O", 0.054, 0.2236, 0.854], ["Ti", 0.9006, 0.5839, 0.8212], ["O", 0.1626, 0.8351, 0.9634], ["O", 0.0138, 0.0125, 0.6631], ["O", 0.1261, 0.4388, 0.7328], ["O", 0.4177, 0.3555, 0.7831], ["O", 0.6636, 0.8318, 0.6647], ["Zr", 0.7159, 0.7569, 0.7676], ["O", 0.9427, 0.5524, 0.782], ["Zr", 0.7793, 0.7714, 0.9282], ["Zr", 0.6695, 0.1709, 0.8099], ["O", 0.3531, 0.6872, 0.6666], ["O", 0.4727, 0.2898, 0.908], ["O", 0.6601, 0.3462, 0.8356], ["O", 0.7969, 0.2525, 0.7282], ["O", 0.3122, 0.6515, 0.9623], ["Zr", 0.4237, 0.1663, 0.7565], ["O", 0.7191, 0.3036, 0.904], ["O", 0.4933, 0.9938, 0.6665], ["O", 0.3523, 0.1953, 0.6667], ["O", 0.3305, 0.1608, 0.9612], ["N", 0.8336, 0.1908, 0.9598], ["Zr", 0.0276, 0.0291, 0.8676], ["O", 0.507, 0.4609, 0.849], ["O", 0.4205, 0.768, 0.7209], ["O", 0.255, 0.7626, 0.7886], ["Ti", 0.4041, 0.8726, 0.8831], ["Zr", 0.1637, 0.9697, 0.9323], ["Zr", 0.3786, 0.7067, 0.8155], ["O", 0.3354, 0.9887, 0.9063], ["Ti", 0.4213, 0.3336, 0.6973], ["O", 0.6783, 0.8229, 0.9604], ["Zr", 0.1704, 0.545, 0.9295], ["Ti", 0.0847, 0.0455, 0.7484], ["O", 0.3515, 0.8681, 0.8428], ["Zr", 0.9967, 0.3357, 0.6933], ["Ti", 0.3449, 0.8557, 0.6996]]}, "definitions": "The barrier for holes is the channel's valence edge less the insulator's, and that for electrons is the insulator's conduction edge less the channel's. By our own rule, the glass's valence edge passes over one filled level for every 20 anions, which in oxides usually puts it 0.2 to 0.7 eV under the highest, and with nitrogen can put it further. Its conduction edge passes over up to as many empty levels that are spread over fewer than ten atoms.", "run_times": ["r²SCAN and HSE06 on the channel's crystal (8 atoms): 8 s on 16 vCPUs (Intel Xeon).", "melt, quench and vibrations of the glass with PET-MAD, 6 runs (99 atoms): 1,753 to 3,005 s each on 4 vCPUs (AMD EPYC).", "r²SCAN relaxation of the glass in the DFT code, 6 runs (99 atoms): 328 to 1,678 s each on 16 vCPUs (Intel Xeon).", "levels of the glass in the DFT code, once with HSE06 and twice with dielectric-dependent PBE0, 6 runs (99 atoms): 212 to 726 s each on 16 vCPUs (AMD EPYC, Intel Xeon).", "melt and quench of the insulator on the channel with PET-MAD, 10 runs (275 atoms): 1,166 to 2,054 s each on 16 vCPUs (AMD EPYC, Intel Xeon).", "r²SCAN relaxation of the stack in the DFT code, 10 runs (371 atoms): 227 to 469 s each on 16 vCPUs (AMD EPYC, Intel Xeon)."]}